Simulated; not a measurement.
{"formula": "BaSb2Te4", "space_group": "Cmcm", "property": "spin–orbit splittings at the band edges", "method": {"name": "r²SCAN with spin–orbit coupling", "program": "dft", "known_error": "In our tests on 11 semiconductors with no atom heavier than tellurium, r²SCAN's split-off energies were typically 5% under the measured ones (in Carrier and Wei, arXiv:cond-mat/0403409), while its gaps are usually too narrow, and its spin splittings have had only one test against measurement (Sakano et al., arXiv:1205.3005)."}, "notes": ["The bands, and so the gap, were made self-consistent with spin–orbit coupling, with no atom moved.", "The remaining notes are on the crystal's structure and ground state.", "Without spin–orbit coupling, a narrow gap in r²SCAN+rVV10 of a compound of Sb, Te, Hg or Tl can be too wide as well as too narrow.", "With spin–orbit coupling a gap in r²SCAN+rVV10 is usually too narrow, so it needn't be nearer the real one than the gap without."], "structure": {"cell": {"a": 4.469, "b": 14.437, "c": 15.319}, "sites": [["Ba", "4c", 0, 0.108, 0.25], ["Sb", "8f", 0, 0.3651, 0.0664], ["Te", "4a", 0, 0, 0], ["Te", "4c", 0, 0.4335, 0.25], ["Te", "8f", 0, 0.2694, 0.6117]], "relaxed_in": "r²SCAN+rVV10", "starting_structure": "a calculated one from the Alexandria database"}, "values": {"r²SCAN_gap_without_the_coupling_eV": 0.27, "r²SCAN_gap_with_the_coupling_eV": 0.0}, "ground_state": {"method": "r²SCAN+rVV10", "program": "dft", "energy_above_hull_meV_per_atom": 67, "magnetic_order": "none"}, "notes_on_the_results": {"notes": ["With the coupling any gap is under 0.05 eV in this functional, so there are no band edges to tell of.", "HSE06 with the coupling keeps a gap, of 0.06 eV."]}, "run_times": {"this_property": ["r²SCAN single point, 2 runs (14 atoms): 15 s (24 k-points) and 24 s (80 k-points) on 4 vCPUs (AMD EPYC).", "r²SCAN single point with band energies, 2 runs (14 atoms, 48 k-points): 10 s (bands at 28 k-points) and 18 s (bands at 70 k-points) on 16 vCPUs (AMD EPYC).", "r²SCAN+SOC single point with band energies (14 atoms, 40 k-points, with a search for the band edges over many further k-points): 29 s on 16 vCPUs (AMD EPYC).", "Together these used 18 vCPU-minutes."]}}